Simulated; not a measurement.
{"step": "SiFCH3* → CH3* + SiF*", "face": "PtSi(011)", "about": "Part of a network of reactions for the thermal atomic layer deposition of PtSi on itself. The slab was cut from the crystal at rev-vdW-DF2's lattice (a = 5.657, b = 3.626, c = 5.967 Å), and is 8.2 Å thick, with its lowest 50% of atoms held and Si outermost. In rev-vdW-DF2 it had the lowest surface energy of 37 endings of 9 low-index faces that aren't polar, each in its smallest cell, at chemical potentials midway between those of the film's equilibria with its two neighbouring solids. In rev-vdW-DF2's tests of this slab with Cl, CO and an adatom, a finer k-mesh than the energies' moved an energy of adsorption by up to 0.02 eV (1.4%), and more held layers by 0.11 eV (9.7%), where the percentages are of those energies' mean size.", "method": "Plane-wave PAW DFT in our DFT code. rev-vdW-DF2 made the structures and vibrations, from starts that learned potentials proposed, and r²SCAN+rVV10, optB88-vdW and RPBE are single points on those structures. optB88-vdW is close kin to rev-vdW-DF2, so their agreement shows little, and RPBE has no dispersion, so it binds large fragments too weakly. A star marks what is adsorbed. Each fragment is alone in its cell on a clean face, where a film that grows is crowded and rough. Energies are electronic, with no zero-point energy unless they say so. The slab is Pt48Si48, with its lowest 48 atoms held, in a cell of 1.58 nm² by 25 Å, with a dipole correction. Its k-mesh is 2×2 shifted for structures and 2×2 shifted for energies, which are extrapolated from a Gaussian smearing of 0.2 eV. Each energy had a search for lower electronic states. rev-vdW-DF2's also tested for a magnet, and the other methods have spin only where it found one. Wavenumbers are with the slab held still, so by the reduced mass the stretch of a bond to one of its atoms is too low, by up to about half where that atom is much the lighter. Reactants and products are each at their lowest found, and apart, from runs that aren't among those timed here. Atoms count as bonded within 1.22 times the sum of their covalent radii plus 0.1 Å, and hollows of different stacking aren't told apart.", "search": "The learned potential PET-MAD began 18 scans and 40 guesses with the bonds half made, and refined the lowest, which it also tried at 24 other places. Another learned potential climbed from 32 copies of the lowest tops. DFT tried 3 of the lowest paths, and a lower one may exist. Moves between sites and conformers are taken to be faster than the step. One calculator jumped between all these structures, which is the likely cause of any warning on its trajectory's energy.", "known_errors": ["Against 15 barriers of small molecules on Ru, Rh, Ir and NiAl, derived from measurements (three are those of functionals that match molecular beams, one of them RPBE), the mean absolute error was 0.41 eV (46% of the mean size) in rev-vdW-DF2, 0.50 (55%) in r²SCAN+rVV10, 0.35 (39%) in optB88-vdW and 0.16 (18%) in RPBE. On average rev-vdW-DF2 put the 7 from the gas 0.56 eV (77%) too low, the 5 splittings on the surface 0.29 eV (31%) too low and the 3 recombinations 0.28 eV (22%) too high. In rev-vdW-DF2, 29 differences between them of over 0.2 eV (0.87 on average) were 58% off, and 86% had the right sign. So rev-vdW-DF2 missed our pass mark (0.2 eV and 25%, with differences under 50% off and 85% right in sign). RPBE met it. Trends between faces are barely tested. No measured case had a halogen, a precursor or a large ligand, or was on Mo or a silicide.", "A random 162 steps were searched again on PET-MAD alone, about three times as hard and from another seed. In rev-vdW-DF2 its top was over 0.1 eV lower (about 14% of a typical barrier) in 24, and that much higher in 11. Only 10 of the lower ones were converged saddles that lead to the products, and those were at most 0.5 eV lower.", "As a test of the program alone, VASP made r²SCAN+rVV10 single points on the same structures for 1099 steps of smaller fragments without spin. Its barriers differed from our DFT code's by a mean 0.004 eV (0.6% of their mean size), and by at most 0.03."], "outcome": "The top is a saddle that was converged on DFT's forces, with a negative curvature along its mode. DFT relaxations from its two sides gave the structures before and after it. Those could stop at 0.05 eV/Å, so either may be a shelf and no true minimum.", "top_above_the_reactants_eV": {"rev-vdW-DF2": 1.07, "r²SCAN+rVV10": 1.08, "optB88-vdW": 1.17, "RPBE": 1.31, "range": "0.24 eV, 21% of their mean size (0.10 eV without RPBE)"}, "reaction_energy_eV": {"rev-vdW-DF2": -0.53, "r²SCAN+rVV10": -0.51, "optB88-vdW": -0.48, "RPBE": -0.3, "range": "0.23 eV, 51% of their mean size (0.05 eV without RPBE)", "signs": "agree"}, "rates": {"about": "By transition-state theory, at kT/h over the highest in free energy of the top and the two sides, with no tunnelling, diffusion or count of equivalent paths. Where two fragments meet, a constant is per site, and is to be multiplied by both coverages. The adsorbate's atoms vibrate harmonically on a rigid slab, with imaginary modes and those under 50 cm⁻¹ raised to that, which understates the entropy of what is loosely bound.", "°C": [200, 300, 400], "forward": {"rev-vdW-DF2_zero_point_change_to_the_top_eV": -0.04, "rev-vdW-DF2_prefactor_over_the_top_at_300_°C_per_s": "1.9e+12", "log10_rate_constant_per_s": {"rev-vdW-DF2": [1.3, 3.2, 4.6], "r²SCAN+rVV10": [1.2, 3.2, 4.6], "optB88-vdW": [0.3, 2.4, 3.9], "RPBE": [-1.3, 1.1, 2.8], "range": [2.6, 2.1, 1.8], "range_without_RPBE": [1.0, 0.8, 0.7]}}, "backward": {"rev-vdW-DF2_zero_point_change_to_the_top_eV": -0.04, "rev-vdW-DF2_prefactor_over_the_top_at_300_°C_per_s": "3.3e+12", "log10_rate_constant_per_s": {"rev-vdW-DF2": [-4.1, -1.2, 0.9], "r²SCAN+rVV10": [-4.0, -1.1, 0.9], "optB88-vdW": [-4.7, -1.6, 0.5], "RPBE": [-4.2, -1.3, 0.8], "range": [0.7, 0.5, 0.4], "range_without_RPBE": [0.7, 0.5, 0.4]}}}, "in_rev-vdW-DF2": {"apart": {"SiFCH3*": "Si to 2 Si", "CH3*": "C to 1 Si", "SiF*": "Si to 2 Pt and 1 Si"}, "along_the_path": {"before": {"eV_against_the_top_on_the_structures_mesh": -1.08, "parting_C1–Si5_Å": 1.87, "bonded": "Si to 1 Pt and 1 Si"}, "top": {"eV_against_the_top_on_the_structures_mesh": 0.0, "parting_C1–Si5_Å": 2.19, "bonded": "C to 1 Si; Si to 1 Pt and 2 Si"}, "after": {"eV_against_the_top_on_the_structures_mesh": -1.63, "parting_C1–Si5_Å": 4.03, "bonded": "C to 1 Si; Si to 2 Pt and 1 Si"}}, "at_the_top": {"bonds_to_the_slab_Å": {"C1–Si(s)": [2.12], "Si5–Pt(s)": [2.34], "Si5–Si(s)": [2.35, 2.61]}, "own_bonds_Å": {"C1–H2": 1.11, "C1–H3": 1.1, "C1–H4": 1.11, "C1–Si5": 2.19, "Si5–F6": 1.61}, "bader_charge_e": 0.1, "bader_charges_e": {"C1": -0.8, "H2": 0.09, "H3": 0.07, "H4": 0.07, "Si5": 1.52, "F6": -0.85}, "work_function_eV": {"clean": 5.07, "with_it": 4.64}, "d_band_centre_of_the_bonded_atoms_when_clean_eV": -3.28, "largest_move_of_a_slab_atom_Å": 0.23, "wavenumbers_cm-1": "227i 88 97 138 162 198 264 314 403 553 712 845 1212 1359 1368 2881 2901 3030", "structure_Å": "C1 0.00 0.00 1.93; H2 -0.64 0.90 1.81; H3 0.88 0.30 2.51; H4 -0.68 -0.63 2.53; Si5 0.66 -1.95 1.18; F6 1.65 -2.21 2.42; Si(s) 0.24 0.25 -0.16; Pt(s) 1.18 -1.82 -1.10; Si(s) -1.09 -3.07 0.09"}}, "run_times": ["a search for a fragment's poses with the learned potential PET-MAD (102 atoms): 669 s on 16 vCPUs (Intel Xeon).", "a search for a step's saddles with the learned potential PET-MAD (102 atoms): 886 s on 16 vCPUs (AMD EPYC).", "rev-vdW-DF2 search for a saddle and its ends in our DFT code, with the learned potential PET-MAD choosing the steps (102 atoms): 1,767 s on 16 vCPUs (Intel Xeon).", "rev-vdW-DF2 relaxation of a slab in our DFT code (96 atoms): 43 s on 16 vCPUs (AMD EPYC).", "rev-vdW-DF2 single point on a slab in our DFT code, with a search for lower electronic states, 3 runs (96 to 102 atoms): 25 to 626 s each on 16 vCPUs (AMD EPYC, Intel Xeon).", "r²SCAN+rVV10 single point on a slab in our DFT code, with a search for lower electronic states, 2 runs (96 to 102 atoms): 137 to 262 s each on 16 vCPUs (AMD EPYC, Intel Xeon).", "optB88-vdW single point on a slab in our DFT code, with a search for lower electronic states, 2 runs (96 to 102 atoms): 42 to 45 s each on 16 vCPUs (AMD EPYC).", "RPBE single point on a slab in our DFT code, with a search for lower electronic states, 2 runs (96 to 102 atoms): 25 to 47 s each on 16 vCPUs (AMD EPYC).", "searches for saddles and their ends with a learned potential, and not DFT (102 atoms): 22 s on one shared H100.", "rev-vdW-DF2 force constants of an adsorbate by finite differences in our DFT code (102 atoms): 1,093 s on 16 vCPUs (Intel Xeon)."]}